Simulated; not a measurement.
{"subject": "A step of wet etching: the Si–Si bond of SiH₃–SiH₃, attacked in water by OH⁻, with 4 further water molecules", "context": "The cluster is a free molecule that stands for one site of silicon, with no lattice to hold it. The etchant is met in TMAH, KOH and ammonia baths. Clusters and etchants are crossed systematically, so this needn't be a workable etch, and one step's rate isn't a film's etch rate.", "cluster_smiles": "[SiH3:1][SiH3:2]", "etchant_smiles": "[OH-:3]", "numbered_atoms": "1 is the centre, 2 leaves it, and 3 or an atom like it attacks. Protons on N, O, S and halogens are free to move, so the names are of the starting forms.", "total_charge": -1, "method": {"search": "A learned potential (OrbMol-v2), with a correction for the solvent that we fitted to DFT, searched at random for the complexes, intermediates and saddles, with protons passing directly or by way of the other molecules. It kept only paths on which the named etchant breaks the named bond, though a water may bind the centre too, and which leave the cluster's other bonds whole. So an attack by another of the molecules, on another bond or on a capping group may be faster. Most of that search ran on a quicker network that we taught to copy the potential, which then refined the lowest. All structures are closed shells, so no path by way of radicals, or of the solid's own electrons and holes, was searched.", "structures_and_vibrations": "B3LYP-D4 in PySCF, in a C-PCM continuum of water with SMD's radii (but at least 2 Å for metals), then converged the lowest candidates, followed each saddle downhill to both its ends by relaxations in short steps, and gave the vibrations, by differences of its forces. Its basis is def2-SVP on H to F, and def2-TZVP on heavier atoms without the main groups' f functions, with diffuse functions on N, chalcogens and halogens. Every structure, vibration and energy here is from DFT or beyond. ", "energies": "Final energies are single points by PySCF, in the def2-TZVPD basis with density fitting, in SMD's continuum of water at 25 °C, with SMD18's radii for Br and I and at least 2 Å for each metal. Elements past Kr have def2's scalar-relativistic core potentials, and there is no other relativity, no spin–orbit coupling and no counterpoise correction. The second continuum is C-PCM, with 1.2 times the van der Waals radii (1.32 Å for H, and at least 2.4 Å for metals) and no surface tensions. The values in a vacuum are on the same structures. There most ions with two or more negative charges don't bind their last electrons, which only the basis holds in. CCSD(T) is a composite estimate of its basis limit in a vacuum, with ωB97M-V's solvation energy added: Hartree–Fock in quadruple zeta, MP2's correlation extrapolated from triple and quadruple zeta (both by PySCF), and Psi4's DLPNO-CCSD(T) less its local MP2 in triple zeta, with its normal cut-offs, but for a tight one on pairs and looser ones on triples. The bases are jun-cc-pV(n+d)Z for H, B to F and Al to Cl, cc-pwCVnZ for the d block, and aug-cc-pwCVnZ less its highest diffuse shell for the heavier p block, with core potentials from Cu on. The d block's outer cores and the heavier p block's d shells are correlated, and other cores are frozen. On 14 small reactions of ours, the local approximation was 0.014 eV (0.6% of their mean size) from canonical CCSD(T) on average, and at most 0.04 eV (3%), and bound every complex a little too weakly.", "charges_and_bond_orders": "Charges, Wiberg's bond orders (both in intrinsic atomic orbitals) and frontier levels are ωB97M-V's in SMD. Atoms are numbered by their lines in that point's own structure, and angles are in degrees.", "free_energies": "A free energy adds to each method's energy the zero-point and thermal terms of a rigid rotor and harmonic oscillator, with Grimme's free-rotor entropy for soft modes, at 1 mol/L. Each state is the lowest arrangement that was found for it, with no symmetry number or entropy of conformers, so values are for one bond. Changes of conformer and of hydrogen bonds, the moves of protons away from an intermediate's centre or within the reactants' and products' complexes, and a metal's uptake of water are all taken to be fast.", "barriers_and_rates": "The barrier is the largest rise in free energy along the path, from the separate reactants, their complex, or any intermediate that is reached before that rise's top. B3LYP-D4, with estimated thermal terms, judges which minima off the path are so reached. But where such a minimum seemed deep enough to raise the barrier, and its way in lay within about 30 kJ/mol of that top, ωB97M-V at 25 °C settles it for all methods. Every method's barrier is along the path that is lowest by ωB97M-V, which needn't be its own lowest. Rates are Eyring's, with no tunnelling or recrossing. The continuum is that of pure water at 25 °C at every temperature, which is a rough stand-in for a hot or concentrated bath, and its own entropy is counted in the energy. Bringing molecules together costs a gas's entropy here, so a barrier from the separate reactants probably grows too fast with temperature, by roughly 15 kJ/mol in 100 K, and these rates give no reliable activation energy."}, "known_errors": "These calculations missed their check against measurements, in every method. On 31 measured rates of molecules in water, ωB97M-V's barriers are 13 kJ/mol (17%) off on average, which is over a hundredfold in rate. It orders 49 of 53 clearly different pairs of molecules' rates rightly, but its differences are about as far off as the measured ones are large. Against 19 etch rates of Si, Ge and their compounds, each taken as one site's barrier, it's 27 kJ/mol (30%) off, and orders only 16 of 21 clear pairs rightly, so it doesn't predict selectivities. Its 22 activation energies are 30 kJ/mol (51%) too low on average. No molecule tested an oxidation, fluoride's attack on Si, or any bond of Si or Ge but Si–O, and nothing tested HfO₂, ZrO₂, a low-k film or any III–V compound but AlN. For Si–Si and Si–H bonds, ωB97M-V's barriers are 4 kJ/mol (5%) off on average against five etch rates of silicon, in baths with no oxidant. Water's own path also runs in such a bath, so a barrier above water's doesn't mean that this etchant slows the step. In our own tests, three new searches in place of the one, with an earlier and less thorough way of following them up, moved 102 barriers by 4 kJ/mol (6%) on average, 13 of them by over 10, and by at most 26. Converging and vibrating the structures again in a triple-zeta basis on every atom moved 21 smaller cases' barriers by 1.2 kJ/mol (1.4%) on average, and by at most 4. The forces leave out the grid's response. Adding it, on a finer grid, moved 34 structures' free energies by 0.3 kJ/mol on average (0.4% of a typical barrier), and by at most 3.", "separate_reactants": {"about": "The zero of every level is the cluster alone at 1 mol/L, and the etchant together with its waters at 1 mol/L, each in the continuum. The etchant's waters are arranged as in a further search, for forms with fewer hydrogen bonds, whose softer vibrations lower the free energy. ", "cluster": {"centre": "Si1", "centre's_charge": 0.39, "centre's_neighbours": [{"atoms": "Si1–Si2", "group": "SiH₃, which leaves", "length_ang": 2.348, "bond_order": 1.01, "charge": 0.39}, {"atoms": "Si1–H3", "group": "H", "length_ang": 1.487, "bond_order": 0.96, "charge": -0.13, "angle_from_the_leaving_atom": 110}, {"atoms": "Si1–H4", "group": "H", "length_ang": 1.487, "bond_order": 0.96, "charge": -0.13, "angle_from_the_leaving_atom": 110}, {"atoms": "Si1–H5", "group": "H", "length_ang": 1.487, "bond_order": 0.96, "charge": -0.13, "angle_from_the_leaving_atom": 110}], "highest_filled_eV": -10.248, "lowest_empty_eV": 1.155}, "etchant_with_its_waters": {"molecules": "OH⁻ + 4 H₂O", "highest_filled_eV": -9.997}}, "mechanism": "associative: the centre takes a new group, and the bond breaks afterwards", "lowest_path_found": [{"point": "the reactants' complex", "molecules": "Si₂H₆ + OH⁻ + 4 H₂O", "free_energy_at_25_C_kJ_per_mol": {"ωB97M-V": 35.8, "PBE0-D3(BJ)": 32.6, "r²SCAN-D4": 33.9, "LC-ωPBE-D3(BJ)": 36.1, "CCSD(T)": 39.4, "ωB97M-V in C-PCM": 37.4}, "energy_without_thermal_terms_by_ωB97M-V_kJ_per_mol": -17.7, "centre": "Si1", "centre's_charge": 0.39, "centre's_neighbours": [{"atoms": "Si1–Si2", "group": "SiH₃, which leaves", "length_ang": 2.347, "bond_order": 1.01, "charge": 0.39}, {"atoms": "Si1–H8", "group": "H", "length_ang": 1.485, "bond_order": 0.96, "charge": -0.13, "angle_from_the_leaving_atom": 110}, {"atoms": "Si1–H9", "group": "H", "length_ang": 1.486, "bond_order": 0.96, "charge": -0.13, "angle_from_the_leaving_atom": 111}, {"atoms": "Si1–H10", "group": "H", "length_ang": 1.488, "bond_order": 0.96, "charge": -0.13, "angle_from_the_leaving_atom": 110}], "imaginary_modes_counted_as_real_per_cm": ["4i"]}, {"point": "saddle 1", "what": "Between the two ends of its descents, Si1–O3 forms.", "unstable_mode_per_cm": "106i", "that_mode_mostly_changes": ["Si1–O3"], "free_energy_at_25_C_kJ_per_mol": {"ωB97M-V": 49.9, "PBE0-D3(BJ)": 49.3, "r²SCAN-D4": 49.4, "LC-ωPBE-D3(BJ)": 54.6, "CCSD(T)": 57.8, "ωB97M-V in C-PCM": 41.3}, "energy_without_thermal_terms_by_ωB97M-V_kJ_per_mol": -10.5, "centre": "Si1", "centre's_charge": 0.45, "centre's_neighbours": [{"atoms": "Si1–Si2", "group": "SiH₃, which leaves", "length_ang": 2.339, "bond_order": 1.0, "charge": 0.37}, {"atoms": "Si1–O3", "group": "OH", "length_ang": 2.313, "bond_order": 0.17, "charge": -0.9, "hydrogen_bonds_accepted": 2, "angle_from_the_leaving_atom": 80}, {"atoms": "Si1–H8", "group": "H", "length_ang": 1.486, "bond_order": 0.94, "charge": -0.15, "angle_from_the_leaving_atom": 117}, {"atoms": "Si1–H9", "group": "H", "length_ang": 1.53, "bond_order": 0.85, "charge": -0.24, "angle_from_the_leaving_atom": 102}, {"atoms": "Si1–H10", "group": "H", "length_ang": 1.484, "bond_order": 0.94, "charge": -0.16, "angle_from_the_leaving_atom": 118}]}, {"point": "intermediate 1", "what": "an adduct", "molecules": "Si₂H₇O⁻ + 4 H₂O", "free_energy_at_25_C_kJ_per_mol": {"ωB97M-V": 39.9, "PBE0-D3(BJ)": 40.1, "r²SCAN-D4": 41.1, "LC-ωPBE-D3(BJ)": 46.0, "CCSD(T)": 47.1, "ωB97M-V in C-PCM": 31.2}, "energy_without_thermal_terms_by_ωB97M-V_kJ_per_mol": -24.3, "centre": "Si1", "centre's_charge": 0.54, "centre's_neighbours": [{"atoms": "Si1–Si2", "group": "SiH₃, which leaves", "length_ang": 2.353, "bond_order": 0.97, "charge": 0.31}, {"atoms": "Si1–O3", "group": "OH", "length_ang": 1.92, "bond_order": 0.35, "charge": -0.88, "hydrogen_bonds_accepted": 2, "angle_from_the_leaving_atom": 95}, {"atoms": "Si1–H8", "group": "H", "length_ang": 1.5, "bond_order": 0.9, "charge": -0.19, "angle_from_the_leaving_atom": 119}, {"atoms": "Si1–H9", "group": "H", "length_ang": 1.584, "bond_order": 0.76, "charge": -0.3, "angle_from_the_leaving_atom": 87}, {"atoms": "Si1–H10", "group": "H", "length_ang": 1.495, "bond_order": 0.9, "charge": -0.19, "angle_from_the_leaving_atom": 119}]}, {"point": "saddle 2", "what": "Between the two ends of its descents, Si1–Si2 breaks.", "unstable_mode_per_cm": "64i", "that_mode_mostly_changes": ["Si1–Si2"], "free_energy_at_25_C_kJ_per_mol": {"ωB97M-V": 46.5, "PBE0-D3(BJ)": 53.0, "r²SCAN-D4": 55.4, "LC-ωPBE-D3(BJ)": 67.4, "CCSD(T)": 58.8, "ωB97M-V in C-PCM": 39.1}, "energy_without_thermal_terms_by_ωB97M-V_kJ_per_mol": -18.3, "centre": "Si1", "centre's_charge": 0.88, "centre's_neighbours": [{"atoms": "Si1–Si2", "group": "SiH₃, which leaves", "length_ang": 3.04, "bond_order": 0.35, "charge": -0.19}, {"atoms": "Si1–O3", "group": "OH", "length_ang": 1.723, "bond_order": 0.6, "charge": -0.92, "hydrogen_bonds_accepted": 1, "angle_from_the_leaving_atom": 176}, {"atoms": "Si1–H8", "group": "H", "length_ang": 1.471, "bond_order": 0.92, "charge": -0.17, "angle_from_the_leaving_atom": 82}, {"atoms": "Si1–H9", "group": "H", "length_ang": 1.477, "bond_order": 0.9, "charge": -0.19, "angle_from_the_leaving_atom": 81}, {"atoms": "Si1–H10", "group": "H", "length_ang": 1.482, "bond_order": 0.9, "charge": -0.17, "angle_from_the_leaving_atom": 72}]}, {"point": "intermediate 2", "what": "an intermediate with the bond broken and a new group on the centre", "molecules": "SiH₄O + SiH₃⁻ + 4 H₂O", "free_energy_at_25_C_kJ_per_mol": {"ωB97M-V": 30.0, "PBE0-D3(BJ)": 36.3, "r²SCAN-D4": 35.1, "LC-ωPBE-D3(BJ)": 52.0, "CCSD(T)": 38.7, "ωB97M-V in C-PCM": 23.2}, "energy_without_thermal_terms_by_ωB97M-V_kJ_per_mol": -25.1, "centre": "Si1", "centre's_charge": 1.01, "centre's_neighbours": [{"atoms": "Si1–Si2", "group": "SiH₃, which leaves", "length_ang": 4.278, "bond_order": 0, "charge": -0.23}, {"atoms": "Si1–O6", "group": "OH", "length_ang": 1.658, "bond_order": 0.75, "charge": -0.89, "hydrogen_bonds_accepted": 2, "angle_from_the_leaving_atom": 41}, {"atoms": "Si1–H8", "group": "H", "length_ang": 1.485, "bond_order": 0.91, "charge": -0.18, "angle_from_the_leaving_atom": 89}, {"atoms": "Si1–H9", "group": "H", "length_ang": 1.486, "bond_order": 0.91, "charge": -0.19, "angle_from_the_leaving_atom": 88}, {"atoms": "Si1–H10", "group": "H", "length_ang": 1.481, "bond_order": 0.93, "charge": -0.17, "angle_from_the_leaving_atom": 148}]}, {"point": "saddle 3", "what": "Between the two ends of its descents, H14 moves from O3 to Si2.", "unstable_mode_per_cm": "756i", "that_mode_mostly_changes": ["Si2–H14", "O3–H14"], "free_energy_at_25_C_kJ_per_mol": {"ωB97M-V": 31.4, "PBE0-D3(BJ)": 33.7, "r²SCAN-D4": 28.5, "LC-ωPBE-D3(BJ)": 50.0, "CCSD(T)": 39.9, "ωB97M-V in C-PCM": 23.1}, "energy_without_thermal_terms_by_ωB97M-V_kJ_per_mol": -15.5, "centre": "Si1", "centre's_charge": 1.01, "centre's_neighbours": [{"atoms": "Si1–Si2", "group": "SiH₃, which leaves", "length_ang": 4.136, "bond_order": 0, "charge": -0.08}, {"atoms": "Si1–O3", "group": "OH", "length_ang": 1.644, "bond_order": 0.79, "charge": -0.93, "hydrogen_bonds_accepted": 2, "angle_from_the_leaving_atom": 41}, {"atoms": "Si1–H8", "group": "H", "length_ang": 1.487, "bond_order": 0.91, "charge": -0.19, "angle_from_the_leaving_atom": 128}, {"atoms": "Si1–H9", "group": "H", "length_ang": 1.488, "bond_order": 0.91, "charge": -0.19, "angle_from_the_leaving_atom": 70}, {"atoms": "Si1–H10", "group": "H", "length_ang": 1.488, "bond_order": 0.9, "charge": -0.19, "angle_from_the_leaving_atom": 122}], "other_changing_bonds": [{"atoms": "Si2–H14", "length_ang": 1.923, "bond_order": 0.45}, {"atoms": "O3–H14", "length_ang": 1.158, "bond_order": 0.47}]}, {"point": "the products' complex", "molecules": "SiH₃O⁻ + SiH₄ + 4 H₂O", "free_energy_at_25_C_kJ_per_mol": {"ωB97M-V": -78.1, "PBE0-D3(BJ)": -58.3, "r²SCAN-D4": -70.8, "LC-ωPBE-D3(BJ)": -63.4, "CCSD(T)": -73.0, "ωB97M-V in C-PCM": -80.3}, "energy_without_thermal_terms_by_ωB97M-V_kJ_per_mol": -129.1, "centre": "Si1", "centre's_charge": 1.0, "centre's_neighbours": [{"atoms": "Si1–Si2", "group": "SiH₄, which leaves", "length_ang": 4.098, "bond_order": 0, "charge": 0.57}, {"atoms": "Si1–O4", "group": "O", "length_ang": 1.61, "bond_order": 0.9, "charge": -1.04, "hydrogen_bonds_accepted": 3}, {"atoms": "Si1–H8", "group": "H", "length_ang": 1.496, "bond_order": 0.88, "charge": -0.22}, {"atoms": "Si1–H9", "group": "H", "length_ang": 1.496, "bond_order": 0.88, "charge": -0.22}, {"atoms": "Si1–H10", "group": "H", "length_ang": 1.498, "bond_order": 0.88, "charge": -0.21}]}], "barrier": {"at_25_C_kJ_per_mol": {"ωB97M-V": 49.9, "PBE0-D3(BJ)": 53.0, "r²SCAN-D4": 55.4, "LC-ωPBE-D3(BJ)": 67.4, "CCSD(T)": 58.8, "ωB97M-V in C-PCM": 41.3}, "range_over_the_methods_kJ_per_mol": 26.1, "that_range_as_percent_of_ωB97M-V's_barrier": 52, "by_ωB97M-V_it_runs": "from the separate reactants to saddle 1", "its_parts_by_ωB97M-V_kJ_per_mol": {"energy_in_a_vacuum": -52.9, "the_continuum": 42.4, "zero_point_energy": 11.4, "thermal_enthalpy": -3.7, "minus_T_times_entropy": 52.7}, "the_same_rise_by_the_structures'_B3LYP-D4_kJ_per_mol": 57.5}, "rates": [{"celsius": 25, "barrier_by_ωB97M-V_kJ_per_mol": 49.9, "log10_of_the_rate_per_second_with_1_mol_per_L_of_etchant": {"ωB97M-V": 4.1, "PBE0-D3(BJ)": 3.5, "r²SCAN-D4": 3.1, "LC-ωPBE-D3(BJ)": 1.0, "CCSD(T)": 2.5, "ωB97M-V in C-PCM": 5.6}, "log10_of_the_dilute_rate_constant_from_the_separate_reactants_by_ωB97M-V_L_per_mol_s": 4.1}, {"celsius": 80, "barrier_by_ωB97M-V_kJ_per_mol": 59.5, "log10_of_the_rate_per_second_with_1_mol_per_L_of_etchant": {"ωB97M-V": 4.1, "PBE0-D3(BJ)": 3.6, "r²SCAN-D4": 3.3, "LC-ωPBE-D3(BJ)": 1.5, "CCSD(T)": 2.8, "ωB97M-V in C-PCM": 5.3}}], "net_reaction": {"about": "That bond's reaction with the neutral reagent, between separate molecules in the continuum with no explicit water, each at 1 mol/L but for water, which is pure. Against eight measured equilibria, ωB97M-V's net reactions are 28 kJ/mol (109%) too favourable for the four in which HF replaces a borate's OH, and 6 (47%) off on average for the rest.", "smiles": "O + [SiH3][SiH3] >> O[SiH3] + [SiH4]", "free_energy_at_25_C_kJ_per_mol": {"ωB97M-V": -83.8, "PBE0-D3(BJ)": -62.8, "r²SCAN-D4": -75.6, "LC-ωPBE-D3(BJ)": -70.0, "CCSD(T)": -78.4, "ωB97M-V in C-PCM": -87.9}, "energy_without_thermal_terms_by_ωB97M-V_kJ_per_mol": -70.2}, "starts_in_the_search": 8354, "series": ["Si–SiH₃, with H or SiH₃ on the centre, in which what changes is the number of SiH₃ groups on the centre", "Si–SiH₃, with H or OH on the centre, in which what changes is the number of OH groups on the centre", "Si–SiH₃, with H or F on the centre, in which what changes is the number of F groups on the centre", "MH₃–M′H₃, in which what changes is the elements M and M′", "Si–SiH₃, with H or NH₂ on the centre, in which what changes is the number of NH₂ groups on the centre", "SiH₃–SiH₃ with each etchant"], "structures_ang": {"the separate cluster": ["Si 0.959 0.636 -0.232", "Si -0.959 -0.636 0.233", "H 0.786 1.385 -1.506", "H 1.211 1.614 0.860", "H 2.148 -0.247 -0.360", "H -1.225 -1.594 -0.873", "H -0.777 -1.407 1.492", "H -2.143 0.249 0.387"], "the reactants' complex": ["Si -0.714 0.682 1.970", "Si -2.243 -0.992 1.363", "O 0.979 -2.667 0.535", "O -0.874 0.579 -2.298", "O 2.508 1.015 -0.518", "O 1.043 -0.927 -1.421", "O 0.611 2.819 -1.524", "H -0.890 1.881 1.111", "H 0.686 0.204 1.844", "H -0.945 1.080 3.385", "H -2.024 -2.223 2.166", "H -3.628 -0.510 1.617", "H -2.125 -1.326 -0.079", "H 1.490 -1.352 -2.167", "H -1.665 0.359 -1.786", "H -0.145 -0.056 -1.958", "H 1.960 0.223 -0.866", "H 2.460 0.945 0.447", "H 1.001 -1.987 -0.219", "H 1.196 -2.159 1.330", "H 1.337 2.292 -1.117", "H -0.018 2.119 -1.816"], "saddle 1": ["Si -0.901 -0.487 1.718", "Si -2.807 0.439 0.726", "O -0.533 -1.049 -0.495", "O -0.060 0.953 -2.031", "O 3.472 0.041 0.006", "O 1.805 -2.152 -0.373", "O 1.757 2.225 -0.482", "H -0.869 -1.964 1.879", "H -1.092 -0.090 3.183", "H 0.399 0.179 1.458", "H -2.449 1.544 -0.206", "H -3.771 1.016 1.711", "H -3.564 -0.573 -0.061", "H -1.195 -1.673 -0.826", "H -0.306 0.145 -1.442", "H -0.876 1.471 -2.105", "H 2.887 0.815 -0.152", "H 2.888 -0.741 -0.135", "H 1.979 -2.556 -1.236", "H 0.867 -1.751 -0.449", "H 1.058 1.797 -1.047", "H 1.311 2.410 0.359"], "intermediate 1": ["Si -0.899 -0.534 1.554", "Si -2.524 0.959 0.738", "O -0.538 -1.329 -0.156", "O -0.090 0.436 -2.079", "O 3.395 0.171 -0.143", "O 1.957 -2.226 -0.379", "O 1.436 2.156 -0.629", "H -1.334 -1.879 2.056", "H -1.137 0.129 2.973", "H 0.540 -0.128 1.543", "H -3.771 0.866 1.559", "H -2.960 0.842 -0.688", "H -2.041 2.364 0.904", "H -1.228 -1.955 -0.426", "H -0.311 -0.252 -1.380", "H -0.944 0.781 -2.379", "H 2.726 0.876 -0.285", "H 2.892 -0.670 -0.235", "H 2.051 -2.581 -1.276", "H 0.998 -1.940 -0.312", "H 0.820 1.586 -1.159", "H 0.963 2.328 0.198"], "saddle 2": ["Si -0.871 -1.224 0.534", "Si -0.028 0.093 3.141", "O -1.457 -1.979 -0.900", "O -0.241 -0.286 -2.834", "O -0.747 2.193 -1.709", "O 1.195 1.705 0.237", "O 2.279 0.026 -1.675", "H -1.419 0.117 0.283", "H 0.591 -1.415 0.436", "H -1.495 -1.973 1.650", "H -1.326 0.352 3.899", "H 0.818 1.165 3.828", "H 0.459 -1.096 3.963", "H -1.220 -2.911 -1.025", "H 0.685 -0.271 -2.493", "H -0.702 -0.944 -2.268", "H -0.665 1.310 -2.148", "H -1.646 2.209 -1.348", "H 0.445 1.943 -0.359", "H 0.788 1.191 0.972", "H 1.964 0.587 -0.923", "H 2.592 -0.792 -1.261"], "intermediate 2": ["Si -2.525 -0.872 -1.666", "Si -0.961 -0.027 2.226", "O 2.427 -0.610 1.058", "O 0.387 1.920 -1.649", "O 1.376 -1.571 -1.311", "O -1.100 -0.409 -0.956", "O 2.074 2.083 0.595", "H -3.595 0.129 -1.421", "H -2.982 -2.186 -1.147", "H -2.268 -0.977 -3.121", "H -0.657 1.371 2.752", "H -1.979 -0.432 3.285", "H 0.248 -0.725 2.856", "H 1.720 -0.779 1.707", "H -0.157 1.129 -1.454", "H 0.980 2.000 -0.868", "H 0.474 -1.173 -1.259", "H 1.806 -1.113 -2.050", "H -1.110 -0.293 0.082", "H 2.080 -0.989 0.213", "H 1.531 2.400 1.333", "H 2.230 1.126 0.795"], "saddle 3": ["Si -1.069 2.743 -0.907", "Si 1.218 -0.464 -2.168", "O -0.523 1.300 -0.338", "O 1.730 -1.555 1.345", "O -2.342 -0.608 0.599", "O -0.698 -2.822 1.165", "O 0.768 0.935 2.013", "H -2.551 2.826 -0.801", "H -0.691 2.909 -2.337", "H -0.491 3.875 -0.135", "H 0.556 -1.550 -2.992", "H 2.263 -1.309 -1.452", "H 2.105 0.164 -3.224", "H 0.126 0.654 -1.047", "H 1.994 -1.453 0.414", "H 1.427 -0.652 1.615", "H -1.712 0.070 0.268", "H -1.779 -1.386 0.811", "H 0.199 -2.411 1.261", "H -0.884 -3.219 2.030", "H 0.092 0.833 2.700", "H 0.260 1.122 1.181"], "the products' complex": ["Si 0.670 -2.122 -0.942", "Si -2.123 0.731 -1.864", "O 0.276 2.156 2.046", "O 0.679 -0.871 0.072", "O 1.582 1.546 -0.384", "O -1.119 -0.289 1.889", "O 2.350 -0.770 2.158", "H -0.695 -2.705 -1.134", "H 1.165 -1.765 -2.307", "H 1.537 -3.250 -0.471", "H -1.201 -0.064 -2.710", "H -2.697 -0.131 -0.803", "H -3.222 1.264 -2.708", "H 0.766 2.055 1.199", "H -0.487 -0.565 1.154", "H 1.739 -0.836 1.370", "H 1.231 0.604 -0.296", "H 1.090 1.933 -1.122", "H -1.985 -0.211 1.463", "H -0.287 1.351 2.073", "H 2.117 0.079 2.563", "H -1.388 1.860 -1.247"]}, "run_times": ["search by a learned potential (OrbMol-v2) plus a model of solvation, 2 runs (14 to 22 atoms): 384 to 1,341 s each on 16 vCPUs (AMD EPYC).", "convergence of saddles, with the descents to their ends, by B3LYP-D4 in C-PCM water, in PySCF, 4 runs (22 atoms): 355 to 594 s each on 8 vCPUs (AMD EPYC, Intel Xeon).", "relaxation of the lowest candidates by B3LYP-D4 in C-PCM water, in PySCF, 4 runs (22 atoms): 202 to 278 s each on 8 vCPUs (AMD EPYC, Intel Xeon).", "vibrations by B3LYP-D4 in C-PCM water, in PySCF, 7 runs (22 atoms): 275 to 425 s each on 16 vCPUs (AMD EPYC, Intel Xeon).", "def2-TZVPD single points in PySCF, in four functionals in SMD water, and in ωB97M-V also in C-PCM and a vacuum, 14 runs (3 to 22 atoms): 18 to 430 s each on 4 vCPUs (AMD EPYC, Intel Xeon).", "search by a learned potential (OrbMol-v2) plus a model of solvation, 4 runs (3 to 8 atoms): 10 to 21 s each on 4 vCPUs (AMD EPYC).", "relaxation of the lowest candidates by B3LYP-D4 in C-PCM water, in PySCF, 5 runs (3 to 14 atoms): 15 to 130 s each on 4 vCPUs (AMD EPYC).", "vibrations by B3LYP-D4 in C-PCM water, in PySCF, 5 runs (3 to 14 atoms): 7 to 258 s each on 4 vCPUs (AMD EPYC, Intel Xeon).", "search by a learned potential (OrbMol-v2) plus a model of solvation, with no result as it stopped with an error: 64 s on 16 vCPUs (AMD EPYC)."]}